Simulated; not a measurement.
{"formula": "ErPdSb", "space_group": "F-43m", "property": "the elastic constants, and the bulk, shear and Young's moduli", "method": {"name": "small strains, starting from the crystal as relaxed in RPBE", "program": "our DFT code", "run_in": "RPBE", "as_run": ["Our DFT code strained the relaxed crystal, in RPBE."], "in_general": "The cell is strained slightly along each independent direction, its atoms are relaxed, and the elastic constants are read from the stresses, in the ground state's own method and magnetic order. The moduli are Hill's means for a dense polycrystal at 0 K. They say how a perfect crystal gives at first, and nothing of when it yields or breaks. Our DFT code, VASP or ABINIT gives the forces and stresses, and our own scripts fit the constants to them. Outside our DFT code they also relax the atoms, and they correct VASP's stress for its cutoff.", "caveats": ["Our PAW files hold the 4f electrons of Er in the core, as those of a trivalent ion, so its 4f moments and levels are left out unless a method treats that shell by name."]}, "notes": ["Our DFT code strained the relaxed crystal, in RPBE."], "values": {"bulk_modulus_in_GPa": 83, "shear_modulus_in_GPa": 42, "Young's_modulus_in_GPa": 107}, "structure": {"cell": {"a": 6.622}, "sites": [["Er", "4a", 0, 0, 0], ["Pd", "4c", 0.25, 0.25, 0.25], ["Sb", "4b", 0.5, 0.5, 0.5]], "relaxed_in": "RPBE", "starting_structure": "a calculated one from the Materials Project"}, "notes_on_the_results": {"notes": ["Elastic constants in GPa (atoms relaxed under strains of about 1%): C₁₁ = 131, C₁₂ = 59.5, C₄₄ = 46.1.", "A polycrystal, by Hill's mean: bulk modulus 83.4 GPa, shear modulus 41.7 GPa, Young's modulus 107 GPa, Poisson's ratio 0.29."]}, "run_times": {"this_calculation": ["Our DFT code, RPBE relaxation in a fixed cell for the elastic constants, 2 runs (3 atoms, 16×16×16 k-mesh): 17 s (4 steps) and 31 s (3 steps) on 16 vCPUs."]}}